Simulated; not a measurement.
{"formula": "PdGeTeO6", "space_group": "P-31c", "property": "Bader charges", "method": {"name": "r²SCAN, with Bader's analysis of the density", "program": "our DFT code", "known_error": "In our tests on over 100 crystals, our DFT code's and VASP's mean charges of an element differed by 0.01 e in the median, and by about 0.3 e at most, in perchlorates, where our DFT code's match a calculation with all the electrons."}, "notes": ["A Bader charge is not an oxidation state: in a salt it's usually smaller, and in an alloy it also counts how the atoms share the space.", "Our own script averages the atoms' charges, and gives any maximum of the density on a bond between two like atoms of a non-metal or metalloid to those atoms.", "The values leave out spin–orbit coupling.", "The remaining notes are on the crystal's structure and ground state.", "r²SCAN can choose the wrong magnetic order, or give one to a crystal that really has none."], "caution": "The crystal's structure or ground state is in some doubt; see the notes after the results.", "structure": {"cell": {"a": 5.045, "c": 9.335}, "sites": [["Pd", "2b", 0, 0, 0], ["Ge", "2c", "1/3", "2/3", 0.25], ["Te", "2d", "2/3", "1/3", 0.25], ["O", "12i", 0.0051, 0.3689, 0.1381]], "relaxed_in": "r²SCAN", "starting_structure": "a calculated one from the Alexandria database"}, "values": {"mean_charges_e": {"Pd": 1.23, "Ge": 2.53, "Te": 3.41, "O": -1.2}, "mean_basin_volumes_Å3": {"Pd": 14.7, "Ge": 6.1, "Te": 8.6, "O": 12.2}}, "ground_state": {"method": "r²SCAN", "program": "our DFT code", "energy_above_hull_meV_per_atom": 30, "magnetic_order": "antiferromagnetic"}, "notes_on_the_results": {"notes": ["The remaining notes are on the crystal's structure and ground state.", "Without a U, the gap in r²SCAN of a compound with moments on an open d shell can be several times too narrow."]}, "run_times": {"this_property": ["Our DFT code, r²SCAN single point with Bader charges (18 atoms, 256 k-points, spin-polarised): 27 s on 16 vCPUs (AMD EPYC)."]}}